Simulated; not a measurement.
{"formula": "Au2O(SeO3)2", "space_group": "Pba2", "property": "lattice thermal conductivity", "of": {"temperature_K": 600}, "method": {"name": "the phonons' Boltzmann equation with three-phonon, four-phonon and isotope scattering, and wave-like tunnelling between branches, on forces from r²SCAN+rVV10", "program": "The DFT code, phono3py 4.13 and FourPhonon 1.3, with our own scripts for the force constants", "known_error": "Our test against measurement left out runs that failed such a check."}, "notes": ["The crystal is taken as perfectly ordered, and any mixing of its elements on one kind of site, as in a solid solution, would usually lower the conductivity, and greatly if their masses differ widely.", "Wavevectors q are in the reciprocal axes of the conventional cell.", "The values leave out spin–orbit coupling.", "The remaining notes are on the crystal's structure and ground state.", "In our tests on compounds of Rh, Ir, Pd, Pt or Au with oxygen or a halogen, the gap in r²SCAN+rVV10 was typically 30 to 50% narrower than HSE06's, which may itself be too wide."], "caution": "Some of these results are doubtful; see the notes after them.", "values": {"conductivity_W_per_m_K": null}, "structure": {"cell": {"a": 6.911, "b": 11.419, "c": 3.977}, "sites": [["Au", "4c", 0.1927, 0.0645, 0], ["Se", "4c", 0.1059, 0.3271, 0.2644], ["O", "2a", 0, 0, 0.6879], ["O", "4c", 0.0324, 0.2107, 0.0148], ["O", "4c", 0.1223, 0.6247, 0.3614], ["O", "4c", 0.1587, 0.4173, 0.9298]], "relaxed_in": "r²SCAN+rVV10", "starting_structure": "a calculated one from the Materials Project"}, "ground_state": {"method": "r²SCAN+rVV10", "program": "dft", "energy_above_hull_meV_per_atom": 5, "magnetic_order": "none"}, "notes_on_the_results": {"notes": ["The conductivity isn't settled, since much of the heat would pass by tunnelling between modes, which this method overestimates in a crystal of weakly bound layers, chains or molecules.", "The solution itself came to 1.68 W/(m K), as a mean over directions. That and the figures below may be far off, and count as no values. The force constants were fitted to the forces in 70 randomly displaced supercells, with Born charges found by perturbation theory with r²SCAN.", "By direction, the solution came to 2.28 W/(m K) along a, 2.07 along b and 0.70 along c. Across weak bonds the value is the least sure: in three layered crystals, other random supercells moved it by 11 to 24%, and the ratio of the best direction to the worst by up to 37%.", "The heat capacity is 2.67 MJ/(m³ K). In displacements as large as classical thermal motion's, the cubic forces are 20% of the harmonic ones. The strongest bonds set that figure, which says little of a loosely held atom. Over all the modes, most of which carry little heat, the phonons' widths are on average 3.9% of their frequencies. Four-phonon collisions make 21% of the scattering of those that carry the heat.", "Half of the heat is carried by phonons below 34 cm⁻¹, and nine tenths below 142, in a spectrum that reaches 809 and whose widest gap runs from 358 to 464. Half is carried by free paths of over 12 nm, in modes that hold 1.3% of the heat capacity. Half is carried by phonons that are faster than 1.7 km/s, and half by those that live longer than 6.5 ps. These medians follow whichever modes still carry the heat, so more scattering can raise them. Those figures are of the mean over directions. In the worst one, half of the heat is carried by modes that hold 0.43% of the heat capacity, and the carriers' velocities have a median component that way of 1.1 km/s, and their lifetimes a median of 5.5 ps. In the best, those are 0.51%, 1.7 km/s and 6.7 ps.", "By frequency, in steps of 50 cm⁻¹ from zero, the shares of the heat are 68, 15, 8, 3, 1 and 1%, with 4% above 300. By branch, counted from the lowest at each wavevector, the first 6 carry 25, 25, 15, 7, 3 and 1%, and the other 60 together 24%.", "These are the 8 modes with the largest shares of the heat on this mesh of 231 wavevectors, each with its number of equivalent wavevectors, its frequency, speed and lifetime, and their joint share: branch 3 at q = (1/7, 0, 0), ×2, 23 cm⁻¹, 3.3 km/s, 28 ps, 3.8%; branch 1 at q = (1/7, 0, 1/11), ×4, 18 cm⁻¹, 2.3 km/s, 24 ps, 3.2%; branch 2 at q = (1/7, 0, 0), ×2, 17 cm⁻¹, 2.4 km/s, 36 ps, 2.6%; branch 2 at q = (0, 1/3, 1/11), ×4, 25 cm⁻¹, 2.5 km/s, 13 ps, 2.5%; branch 2 at q = (1/7, 1/3, 1/11), ×8, 25 cm⁻¹, 1.8 km/s, 13 ps, 2.2%; branch 3 at q = (1/7, 0, 1/11), ×4, 25 cm⁻¹, 2.6 km/s, 12 ps, 2.1%; branch 2 at q = (0, 1/3, 0), ×2, 24 cm⁻¹, 2.5 km/s, 16 ps, 2.0%; branch 2 at q = (1/7, 1/3, 0), ×4, 24 cm⁻¹, 2.0 km/s, 15 ps, 1.9%. The modes nearest Γ also stand for the longer waves that the mesh misses, so their shares, and those of the lowest frequencies, depend on the mesh. The four-phonon rates are sampled at random, so the lifetime and share of a mode that is scattered mostly that way can be far off.", "It would be 23% higher without four-phonon scattering, 1% higher with one isotope of each element, and 2% lower by relaxation times, which treat every collision as resisting the flow. Tunnelling between modes gives 21% of it, or 0.35 W/(m K), which is left out of the shares of the heat above. Our own correction for the longest sound waves, which phono3py's mesh samples poorly, gives 9% of the conductivity. In grains of 100 nm, whose walls scatter every phonon, it is 1.47 W/(m K), or 88% as much. That includes 0.36 W/(m K) of tunnelling, which was calculated again with the walls' scattering added to the modes' widths. Of the heat in those grains, tunnelling aside, half is carried below 39 cm⁻¹ and nine tenths below 168, and the lowest three branches carry 60%. With tunnelling, the conductivity within such a grain is 1.91 W/(m K) along a, 1.87 along b and 0.62 along c. Tunnelling isn't calculated again for the mean values without four-phonon scattering and with one isotope of each element, but is held at 0.35 W/(m K).", "By the fitted force constants, the lowest optical mode at Γ is 46 cm⁻¹, moving the atoms mostly along c, with 63% of its kinetic energy on Au, 22% on Se and 15% on O; and the lowest mode of the waves that double the cell, at q = (0, 1/2, 0), is 19 cm⁻¹, moving the atoms mostly along c, with 56% of its kinetic energy on Au, 26% on Se and 18% on O. Under 40 cm⁻¹ the fit can be off by tens of cm⁻¹, and can hide a weak instability. A mode can be low because its atoms are heavy, so these shares needn't show which atom is held most loosely.", "A separate calculation of its harmonic spectrum, by frozen waves, found no imaginary mode at its own wavevectors."]}, "run_times": {"this_property": ["Drawing of randomly displaced supercells: 3 s on 4 vCPUs (AMD EPYC).", "r²SCAN+rVV10 single point, 74 runs: from 15 s (88 atoms, 4 k-points) to 84 s (110 atoms, 16 k-points) on 16 vCPUs (AMD EPYC), summing to 38 min.", "r²SCAN DFPT permittivity and Born charges with their ground state (22 atoms, 48 k-points, further k-points of its own for the field's response): 75 s on 16 vCPUs (AMD EPYC).", "phono3py and FourPhonon, phonon Boltzmann transport with three-phonon scattering and randomly sampled four-phonon processes, after a fit of force constants to given forces (22 atoms, 231 three-phonon q-points): 5.7 min on 16 vCPUs (AMD EPYC).", "Together these used 12 vCPU-hours."]}}